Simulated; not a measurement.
{"formula": "C12H14N2O2S2", "space_group": "P-1", "property": "relaxed structure and formation energy", "method": {"name": "r²SCAN+rVV10", "program": "dft", "known_error": "On molecular and organic crystals with hydrogen in our tests, none with a Hubbard U, it put 14 formation energies 0.1 eV per atom below their measured enthalpies, and made volumes 5% too small, on average. Its competing phases and elements may have used any of our builds. Put on one zero, their energies agreed within 0.13 meV per atom in nine of ten, but about one magnetic run in fifty ended in another state."}, "notes": ["The hull is built from a list of measured and predicted phases of these elements, in the same method. Most of those were relaxed by a learned potential and then loosely by DFT, which in a few left the potential's cell as it was.", "The formation energy leaves out zero-point energy, which matters with so much hydrogen, and in our tests those of compounds rich in N–H bonds lay 0.06 to 0.19 eV per atom below their measured enthalpies.", "The cohesive energy is relative to free atoms, and not to free molecules.", "An organic compound can lie far above the hull and still keep, since its bonds change only over high barriers.", "The groups are judged by their atoms' distances, and leave out bonds to metals.", "A label such as C1 counts that element's sites, in the structure's order.", "The formation energy is relative to graphite, H₂ molecules, O₂ molecules, N₂ molecules and orthorhombic S₈.", "In a crystal of molecules, the gap in r²SCAN+rVV10 was typically 35 to 45% narrower than by G₀W₀ in our tests."], "values": {"formation_energy_eV_per_atom": -0.171, "energy_above_hull_meV_per_atom": 181, "cohesive_energy_eV_per_atom": 4.75, "band_gap_eV": 2.96, "gap_is_direct": false, "least_direct_gap_eV": 2.98, "density_g_per_cm3": 1.52, "volume_Å3_per_atom": 9.67, "magnetic_order": "none", "covalent_groups_of_non_metals_per_formula_unit": {"C12H14N2O2S2": 1}, "dimensions_of_bonding": 0, "is_polar": false, "nearest_neighbours_Å": {"H–N": 1.02, "C–H": 1.08, "C–O": 1.23, "C–N": 1.33, "C–C": 1.36, "C–S": 1.68}, "neighbours": {"C1": "2 H at 1.09 Å (108° apart), 1 O at 1.45 Å and 1 C at 1.50 Å (O–C–C 106°)", "C2 and C12": "3 H at 1.09 to 1.10 Å and 1 C at 1.49 to 1.50 Å", "C3": "2 O at 1.23 and 1.33 Å and 1 C at 1.46 Å", "C4 and C5": "1 H at 1.08 Å and 2 C at 1.37 to 1.42 Å (C–C–C 113°)", "C6": "1 H at 1.09 Å, 1 N at 1.47 Å and 2 C at 1.50 and 1.51 Å", "C7": "2 C at 1.37 and 1.50 Å (128° apart) and 1 S at 1.73 Å", "C8": "3 C (1 at 1.36, 1 at 1.46 and 1 at 1.51 Å)", "C9": "1 H at 1.08 Å, 1 C at 1.37 Å and 1 S at 1.71 Å (C–C–S 112°)", "C10": "2 N at 1.33 and 1.37 Å (116° apart) and 1 S at 1.68 Å", "C11": "2 C at 1.36 and 1.49 Å and 1 N at 1.38 Å", "H1, H2, H3, H4, H5, H6, H7, H8, H11, H12, H13 and H14": "1 C at 1.08 to 1.10 Å", "H9": "1 N at 1.02 Å, facing 1 O at 1.87 Å (N–H···O 169°)", "H10": "1 N at 1.02 Å, facing 1 S at 2.43 Å (N–H···S 168°)", "O1": "1 C at 1.23 Å", "O2": "2 C at 1.33 and 1.45 Å (117° apart)", "N1 and N2": "1 H at 1.02 Å and 2 C at 1.33 to 1.47 Å (C–N–C 123 to 124°)", "S1": "1 C at 1.68 Å", "S2": "2 C at 1.71 and 1.73 Å (92° apart)"}, "lowest_mixture_of_other_formulas": [{"formula": "C", "share_of_atoms": 0.359}, {"formula": "(NH4)2S", "space_group": "Fm-3m", "share_of_atoms": 0.258, "formation_energy_eV_per_atom": -0.377, "structure_is_from": "OQMD"}, {"formula": "H2O", "space_group": "R-3", "share_of_atoms": 0.188, "formation_energy_eV_per_atom": -1.067, "structure_is_from": "the Materials Project"}, {"formula": "(NH4)2S5", "space_group": "P2_1/c", "share_of_atoms": 0.117, "formation_energy_eV_per_atom": -0.3, "structure_is_from": "the Materials Project"}, {"formula": "CH4", "space_group": "I-43m", "share_of_atoms": 0.078, "formation_energy_eV_per_atom": -0.258, "structure_is_from": "the Materials Project"}], "energy_above_that_mixture_meV_per_atom": 181}, "measured": ["Measured at an unlisted temperature: a = 7.307 Å, b = 8.327 Å, c = 11.246 Å, α = 90.11°, β = 95.16° and γ = 101.28° (Suresh et al., Acta Crystallographica E, 2015; COD 2240354). The relaxed volume is 7.4% smaller. In the measured cell, the relaxed fractional coordinates put every atom but H within 0.27 Å of its measured place, and every H within 0.44 Å. A measured place of H is often rough, above all where it was found with X-rays, which hardly see H and put it too near the atom that it is bonded to.", "Measured: volume 10.42 Å³/atom (120 K, diffraction)."], "structure": {"cell": {"a": 7.213, "b": 8.005, "c": 11.016, "alpha": 93.04, "beta": 94.95, "gamma": 101.7}, "sites": [["C", "2i", 0.0034, 0.3122, 0.3751], ["C", "2i", 0.0912, 0.3966, 0.2692], ["C", "2i", 0.1145, 0.2095, 0.5603], ["C", "2i", 0.1843, 0.364, 0.9458], ["C", "2i", 0.2445, 0.537, 0.9915], ["C", "2i", 0.2418, 0.1596, 0.77], ["C", "2i", 0.2567, 0.3301, 0.8383], ["C", "2i", 0.2766, 0.1802, 0.6382], ["C", "2i", 0.3615, 0.6322, 0.9181], ["C", "2i", 0.4435, 0.9187, 0.2031], ["C", "2i", 0.4546, 0.1855, 0.6043], ["C", "2i", 0.4756, 0.7736, 0.5165], ["H", "2i", 0.0201, 0.5826, 0.7981], ["H", "2i", 0.0785, 0.6089, 0.5771], ["H", "2i", 0.0897, 0.8123, 0.6522], ["H", "2i", 0.0909, 0.2674, 0.9898], ["H", "2i", 0.0994, 0.0832, 0.7766], ["H", "2i", 0.1833, 0.5202, 0.2995], ["H", "2i", 0.1757, 0.3164, 0.2256], ["H", "2i", 0.2019, 0.5903, 0.0743], ["H", "2i", 0.2743, 0.8465, 0.3377], ["H", "2i", 0.3551, 0.0273, 0.9122], ["H", "2i", 0.3504, 0.8269, 0.5287], ["H", "2i", 0.4304, 0.7656, 0.9305], ["H", "2i", 0.4343, 0.6346, 0.5201], ["H", "2i", 0.4147, 0.1807, 0.4085], ["O", "2i", 0.0501, 0.8291, 0.4137], ["O", "2i", 0.1595, 0.2864, 0.4591], ["N", "2i", 0.3792, 0.0664, 0.827], ["N", "2i", 0.4072, 0.8495, 0.3116], ["S", "2i", 0.2713, 0.988, 0.1194], ["S", "2i", 0.3983, 0.5123, 0.793]], "relaxed_in": "r²SCAN+rVV10", "before_relaxation": {"source": "a measured one from the Crystallography Open Database", "space_group": "P-1", "cell": {"a": 7.307, "b": 8.327, "c": 11.246, "alpha": 90.11, "beta": 95.16, "gamma": 101.28}, "sites": [["C", "2i", 0.0131, 0.2937, 0.3738], ["C", "2i", 0.09, 0.3646, 0.2696], ["C", "2i", 0.128, 0.2135, 0.5657], ["C", "2i", 0.1877, 0.3688, 0.9414], ["C", "2i", 0.2502, 0.5376, 0.975], ["C", "2i", 0.2577, 0.1734, 0.7747], ["C", "2i", 0.2703, 0.3372, 0.835], ["C", "2i", 0.2909, 0.1904, 0.6437], ["C", "2i", 0.3629, 0.6238, 0.9026], ["C", "2i", 0.432, 0.9051, 0.1953], ["C", "2i", 0.4646, 0.1925, 0.611], ["C", "2i", 0.4657, 0.7731, 0.5103], ["H", "2i", 0.0094, 0.6318, 0.7916], ["H", "2i", 0.0587, 0.6345, 0.5918], ["H", "2i", 0.0697, 0.8106, 0.6465], ["H", "2i", 0.1069, 0.2922, 0.9819], ["H", "2i", 0.1314, 0.1088, 0.7803], ["H", "2i", 0.1581, 0.4738, 0.2883], ["H", "2i", 0.1732, 0.2996, 0.2418], ["H", "2i", 0.2143, 0.5833, 0.0425], ["H", "2i", 0.2826, 0.8152, 0.3204], ["H", "2i", 0.3586, 0.0204, 0.8916], ["H", "2i", 0.3705, 0.8349, 0.5216], ["H", "2i", 0.4131, 0.7349, 0.9141], ["H", "2i", 0.4144, 0.6583, 0.5157], ["H", "2i", 0.432, 0.196, 0.4291], ["O", "2i", 0.029, 0.8111, 0.4052], ["O", "2i", 0.1667, 0.2699, 0.4591], ["N", "2i", 0.3939, 0.0838, 0.8342], ["N", "2i", 0.3972, 0.839, 0.3036], ["S", "2i", 0.2633, 0.973, 0.1104], ["S", "2i", 0.4065, 0.5113, 0.7868]]}}, "notes_on_the_results": {"notes": ["DFT reaches this structure both by itself and after a learned potential has taken the relaxation's first steps. No distortion of lower symmetry was looked for, except any that an order of spins or orbitals brings, so the crystal may be unstable against one.", "Its volume ends 7% smaller than in the measured structure from which it began. The calculation leaves out thermal and zero-point expansion.", "The strongest bonds, judged by their lengths, form separate C₁₂H₁₄O₂N₂S₂ groups, and the shortest contact between those is H–O at 1.87 Å. Between atoms other than H it is O–N at 2.88 Å.", "Another structure of this formula, in space group P-1 too, made of separate C₆H₇ONS molecules, lies 29 meV per atom below the crystal. That structure has a formation energy of −0.200 eV per atom and 9.9 Å³ per atom, and is listed with 96 atoms in its primitive cell. On its own mesh of k-points, that structure's gap is 3.2 eV in r²SCAN+rVV10.", "No moments survive from a start with parallel spins.", "The band gap is indirect, from the zone-boundary point k = (0, 0.5, −0.5) to a point near k = (0.12, −0.23, 0.06). The least direct gap lies at a point near k = (0.03, −0.39, 0.26). Here k is in the reciprocal axes of the conventional cell."]}, "run_times": {"relaxation_and_ground_state": ["The learned potential PET-MAD, first guess at the structure, which DFT may not use (64 atoms): 58 s on 4 vCPUs (Intel Xeon).", "r²SCAN+rVV10 single point, 2 runs (64 atoms, 18 k-points, spin-polarised): 14 to 15 s each on 16 vCPUs (AMD EPYC).", "r²SCAN+rVV10 relaxation, 5 runs (64 atoms): from 11 s (18 k-points, 2 steps) to 45 s (18 k-points, 16 steps) on 16 vCPUs, summing to 1.9 min.", "r²SCAN+rVV10 single point with band energies, 3 runs (64 atoms, 18 k-points): from 20 s (bands at 60 k-points) to 37 s (bands at 96 k-points) on 16 vCPUs, summing to 80 s.", "Together these used 63 vCPU-minutes."]}}